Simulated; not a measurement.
{"formula": "CaHfO3", "space_group": "P4mm", "property": "band gap under pressure", "method": {"name": "r²SCAN, from cells of slightly less and more volume with the shape and atoms relaxed, at 0 K", "program": "dft", "known_error": "In our tests of r²SCAN on nine mostly stiff crystals without moments, the gap's dE/d ln V was on average 1.0 eV from the measured one and its dE/dP 7 meV per GPa, though a soft crystal's error per GPa can be many times that."}, "notes": ["The slopes leave out spin–orbit coupling, which can change them.", "The remaining notes are on the crystal's structure and ground state.", "The gap in r²SCAN is typically 20 to 30% too narrow, by our tests."], "caution": "Some of these results are doubtful; see the notes after them.", "structure": {"cell": {"a": 4.041, "c": 4.233}, "sites": [["Ca", "1a", 0, 0, 0], ["Hf", "1b", 0.5, 0.5, 0.6009], ["O", "1b", 0.5, 0.5, 0.136], ["O", "2c", 0.5, 0, 0.6801]], "relaxed_in": "r²SCAN", "starting_structure": "a guess, made by putting other elements into a known structure and scaling its cell"}, "values": {"gap_slope_with_pressure_meV_per_GPa": null, "gap_slope_with_log_volume_eV": null, "least_direct_gap_slope_with_log_volume_eV": null, "hydrostatic_bulk_modulus_GPa": 140}, "ground_state": {"method": "r²SCAN", "program": "dft", "energy_above_hull_meV_per_atom": 131, "band_gap_eV": 4.33, "band_gap_with_spin_orbit_eV": 4.33, "magnetic_order": "none"}, "notes_on_the_results": {"notes": ["With 2% less and more volume (steps of 0.02 in ln V), and the shape and atoms relaxed, the pressure changes by +2.97 and −2.63 GPa, which is a bulk modulus of 140 GPa. Each 1% of volume changes a by 0.27% and c by 0.47%.", "The r²SCAN gap changes by +30 meV when squeezed and by −71 meV when stretched. Those make no single slope. The squeezed side alone gives a dE/d ln V of −1.52 eV and the stretched side −3.54, and neither counts as a result.", "The least direct gap changes by −8 meV when squeezed and by −35 meV when stretched. Those make no single slope. The squeezed side alone gives a dE/d ln V of 0.42 eV and the stretched side −1.75, and neither counts as a result.", "The remaining notes are on the crystal's structure and ground state.", "The crystal's relaxation moved far from the starting structure.", "The crystal lies 131 meV per atom above another structure of this formula, one from the Materials Project in space group Pnma."]}, "run_times": {"this_property": ["r²SCAN relaxation in a fixed cell, 7 runs (5 atoms, 588 k-points): from 10 s (1 step) to 26 s (5 steps) on 4 vCPUs (AMD EPYC), summing to 2.1 min.", "r²SCAN single point with band energies, 3 runs (5 atoms, 128 k-points, bands at 55 k-points): 7 to 8 s each on 4 vCPUs (AMD EPYC), summing to 22 s.", "Together these used 9.7 vCPU-minutes."]}}